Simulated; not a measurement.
{"formula": "V3(P2O7)2", "space_group": "P-1", "property": "relaxed structure and formation energy", "method": {"name": "r²SCAN+U+rVV10 (U = 1 eV on V)", "program": "dft", "known_error": "On oxides and halides with a U in our tests, it missed measured formation enthalpies by 0.03 eV per atom and volumes by 2% on average. Its competing phases and elements may have used any of our builds. Put on one zero, their energies agreed within 0.13 meV per atom in nine of ten, but about one magnetic run in fifty ended in another state."}, "notes": ["The hull is built from a list of measured and predicted phases of these elements, in the same method. Most of those were relaxed by a learned potential and then loosely by DFT, which in a few left the potential's cell as it was.", "The energies of the metals with a U, and of O₂, F₂ and Cl₂, each have a shift that is fitted to measured formation enthalpies.", "A label such as V1 counts that element's sites, in the structure's order.", "The formation energy is relative to V's fitted energy, black P (measured enthalpies usually start from red P or else from white P, which lies higher) and O₂'s fitted energy.", "In our tests on oxides, the gap in r²SCAN with a U missed measured ones by 0.5 eV on average, and was about as often too wide as too narrow.", "r²SCAN+U+rVV10 can choose the wrong magnetic order, or give one to a crystal that really has none."], "caution": "Some of these results are doubtful; see the notes after them.", "values": {"formation_energy_eV_per_atom": -2.416, "energy_above_hull_meV_per_atom": 94, "band_gap_eV": 0.18, "gap_is_direct": false, "least_direct_gap_eV": 0.2, "density_g_per_cm3": 3.52, "volume_Å3_per_atom": 11.25, "magnetic_order": "antiferromagnetic", "kind_of_order_is_decided_in_this_method": false, "net_moment_μB_per_formula_unit": 0.0, "dimensions_of_bonding": 2, "is_polar": false, "nearest_neighbours_Å": {"P–O": 1.46, "V–O": 1.85}, "neighbours": {"V1": "6 O at 1.85 to 2.20 Å [VO₆ octahedron, uneven bonds, angles 73 to 104°]", "V2": "7 O (6 at 2.11 to 2.41 and 1 at 2.81 Å)", "V3": "6 O at 1.96 to 2.10 Å [VO₆ octahedron, angles 76 to 117°]", "P1, P2, P3 and P4": "4 O at 1.46 to 1.66 Å", "O1, O3, O5, O6, O11 and O13": "1 P at 1.53 to 1.58 Å and 2 V at 1.96 to 2.22 Å", "O2, O7, O8 and O10": "1 P at 1.48 to 1.54 Å and 1 V at 1.85 to 2.05 Å (P–O–V 137 to 162°)", "O4": "1 P at 1.51 Å and 2 V at 2.16 and 2.41 Å", "O9": "1 P at 1.46 Å", "O12": "2 P at 1.53 and 1.66 Å (143° apart)", "O14": "2 P at 1.58 and 1.61 Å (133° apart) and 1 V at 2.81 Å"}, "shortest_distances_of_other_pairs_Å": {"V–V": 3.08}, "lowest_mixture_of_other_formulas": [{"formula": "VPO4", "space_group": "Cmcm", "share_of_atoms": 0.743, "formation_energy_eV_per_atom": -2.564, "structure_is_from": "the Materials Project"}, {"formula": "VP3O9", "space_group": "Cc", "share_of_atoms": 0.248, "formation_energy_eV_per_atom": -2.444, "structure_is_from": "the Materials Project"}, {"formula": "P", "share_of_atoms": 0.009}], "energy_above_that_mixture_meV_per_atom": 94}, "structure": {"cell": {"a": 5.168, "b": 6.482, "c": 14.942, "alpha": 83.96, "beta": 79.67, "gamma": 73.89}, "sites": [["V", "2i", -0.047, 0.1833, 0.335], ["V", "2i", 0.1474, 0.799, 0.0866], ["V", "2i", 0.2836, 0.4319, 0.818], ["P", "2i", 0.1089, 0.6557, 0.3044], ["P", "2i", 0.2684, 0.2962, 0.0395], ["P", "2i", 0.4264, 0.8973, 0.8121], ["P", "2i", 0.3347, 0.3203, 0.4475], ["O", "2i", 0.0783, 0.4841, 0.7161], ["O", "2i", -0.0434, 0.8745, 0.3318], ["O", "2i", 0.0845, 0.4886, 0.092], ["O", "2i", 0.1176, 0.1285, 0.0359], ["O", "2i", 0.2418, 0.1228, 0.8321], ["O", "2i", 0.2678, 0.7567, 0.7818], ["O", "2i", 0.3677, 0.7946, 0.5842], ["O", "2i", 0.1671, 0.1784, 0.4225], ["O", "2i", 0.2622, 0.3991, 0.5391], ["O", "2i", 0.2987, 0.1106, 0.2394], ["O", "2i", 0.311, 0.6706, 0.2123], ["O", "2i", 0.2997, 0.5248, 0.3695], ["O", "2i", 0.4115, 0.3615, 0.9464], ["O", "2i", 0.4697, 0.7978, 0.9134]], "relaxed_in": "r²SCAN+U+rVV10 (U = 1 eV on V)", "before_relaxation": {"source": "a calculated one from the Materials Project", "space_group": "P-1", "cell": {"a": 5.272, "b": 6.602, "c": 15.701, "alpha": 81.65, "beta": 82.46, "gamma": 73.15}, "sites": [["V", "2i", 0.0373, 0.117, 0.3286], ["V", "2i", 0.1637, 0.7846, 0.0817], ["V", "2i", 0.2526, 0.4649, 0.8235], ["P", "2i", 0.1742, 0.6031, 0.2913], ["P", "2i", 0.2745, 0.2857, 0.0392], ["P", "2i", 0.3914, 0.9324, 0.8176], ["P", "2i", 0.432, 0.261, 0.4324], ["O", "2i", 0.0172, 0.5293, 0.7262], ["O", "2i", 0.0267, 0.8112, 0.3235], ["O", "2i", 0.0979, 0.4714, 0.0889], ["O", "2i", 0.1257, 0.1212, 0.0349], ["O", "2i", 0.2081, 0.1541, 0.838], ["O", "2i", 0.2318, 0.7962, 0.7886], ["O", "2i", 0.2683, 0.8344, 0.59], ["O", "2i", 0.2882, 0.1089, 0.4046], ["O", "2i", 0.3329, 0.3444, 0.5154], ["O", "2i", 0.3493, 0.0598, 0.2316], ["O", "2i", 0.3505, 0.6365, 0.2018], ["O", "2i", 0.3872, 0.4598, 0.3486], ["O", "2i", 0.4002, 0.3636, 0.9505], ["O", "2i", 0.4595, 0.816, 0.9142]]}}, "notes_on_the_results": {"notes": ["DFT reaches this structure both by itself and after a learned potential has taken the relaxation's first steps. No distortion of lower symmetry was looked for, except any that an order of spins or orbitals brings, so the crystal may be unstable against one.", "The crystal's relaxation moved far from the starting structure.", "Through its 6 O, V1 shares an edge with 1 V, and corners with 6 P. Through its 7 O, V2 shares edges with 3 V and 1 P, and corners with 6 P. Through its 6 O, V3 shares edges with 3 V, and corners with 6 P. Through its 4 O, each P shares an edge with 0 to 1 V, and corners with 2 to 6 V and 1 P (P–O–P 133 to 143°).", "The strongest bonds, judged by their lengths, form layers, and the shortest contact between those is O–O at 2.70 Å.", "Another structure of this formula, one built by analogy with a form of Mn₃P₄O₁₄, in space group P-1 too but with its atoms arranged differently, lies 5 meV per atom below the crystal. That structure has a formation energy of −2.421 eV per atom and 11.4 Å³ per atom, and is listed with 21 atoms in its primitive cell. On its own mesh of k-points, that structure's gap is 0.3 eV in r²SCAN+U+rVV10 (a full calculation may find another magnetic order, and a gap that differs by about 1 eV).", "The magnetic order is undecided, since the lowest states are too close to rank with confidence.", "Occupations of the d shells' natural orbitals, out of 1 for each spin, with U = 1 eV on V: V1, majority 0.99, 0.90, 0.25, 0.21, 0.17 and minority 0.21, 0.17, 0.13, 0.08, 0.07; V2, majority 0.99, 0.98 × 2, 0.13, 0.11 and minority 0.11, 0.09, 0.03 × 3; V3, majority 0.99 × 2, 0.27, 0.22, 0.18 and minority 0.18, 0.17, 0.09, 0.06, 0.05.", "The electrons with a U may settle in several states, and this is the lowest that a search found in this cell.", "The band gap is indirect, from the zone-boundary point k = (0, 0, 0.5) to the zone-boundary point k = (0.5, 0.5, 0). The least direct gap lies at the zone-boundary point k = (0.5, 0.5, 0). Here k is in the reciprocal axes of the conventional cell."]}, "run_times": {"relaxation_and_ground_state": ["The learned potential PET-OMat, first guess at the structure, which DFT may not use (42 atoms): 27 s on 4 vCPUs (Intel Xeon).", "r²SCAN+U+rVV10 single point, 65 runs: from 23 s (42 atoms, 12 k-points, spin-polarised, light settings) to 3.2 min (42 atoms, 60 k-points, spin-polarised, light settings) on 16 vCPUs, summing to 92 min.", "r²SCAN+U+rVV10 search for the lowest filling of the orbitals, 3 runs (42 atoms, 6 k-points, spin-polarised, light settings): 45 s to 8.0 min each on 16 vCPUs (Intel Xeon), summing to 16 min.", "r²SCAN+U+rVV10 relaxation, 12 runs (spin-polarised): from 85 s (42 atoms, 40 k-points, 2 steps) to 8.9 min (84 atoms, 108 k-points, 2 steps) on 16 vCPUs, summing to 54 min.", "r²SCAN+U+rVV10 single point with band energies, 2 runs (42 atoms, 216 k-points, spin-polarised): 6.4 min (bands at 45 k-points) and 17 min (bands at 182 k-points) on 16 vCPUs (Intel Xeon).", "Together these used 50 vCPU-hours."]}}